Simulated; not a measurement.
{"formula": "AgScSnTe3", "space_group": "P2_1/m", "property": "Bader charges", "method": {"name": "r²SCAN+rVV10, with Bader's analysis of the density", "program": "our DFT code", "known_error": "In our tests on over 100 crystals, our DFT code's and VASP's mean charges of an element differed by 0.01 e in the median, and by about 0.3 e at most, in perchlorates, where our DFT code's match a calculation with all the electrons."}, "notes": ["Sites are numbered by element in the order of the structure's list, and are given only where an element's atoms differ by 0.05 e or more.", "A Bader charge is not an oxidation state: in a salt it's usually smaller, and in an alloy it also counts how the atoms share the space.", "Our own script averages the atoms' charges, and gives any maximum of the density on a bond between two like atoms of a non-metal or metalloid to those atoms.", "The values leave out spin–orbit coupling.", "The remaining notes are on the crystal's structure and ground state.", "r²SCAN+rVV10 puts Cu's and Ag's filled d levels too high, so such a compound's gap is typically 0.6 to 1.1 eV too narrow, and can close.", "With spin–orbit coupling a gap in r²SCAN+rVV10 is usually too narrow, so it needn't be nearer the real one than the gap without."], "structure": {"cell": {"a": 8.462, "b": 4.213, "c": 9.725, "beta": 104.8}, "sites": [["Ag", "2e", 0.0829, 0.25, 0.0854], ["Sc", "2e", 0.6811, 0.25, 0.6724], ["Sn", "2e", 0.2055, 0.25, 0.7554], ["Te", "2e", 0.0932, 0.25, 0.3714], ["Te", "2e", 0.5694, 0.25, 0.3566], ["Te", "2e", 0.7211, 0.25, 0.9815]], "relaxed_in": "r²SCAN+rVV10", "starting_structure": "a calculated one from the Alexandria database"}, "values": {"mean_charges_e": {"Ag": 0.03, "Sc": 1.67, "Sn": 0.82, "Te": -0.84}, "charges_of_unlike_sites_e": {"Te1": -0.85, "Te2": -1.02, "Te3": -0.64}, "mean_basin_volumes_Å3": {"Ag": 19.9, "Sc": 12.0, "Sn": 25.0, "Te": 36.9}}, "ground_state": {"method": "r²SCAN+rVV10", "program": "our DFT code", "energy_above_hull_meV_per_atom": 51, "magnetic_order": "none"}, "run_times": {"this_property": ["Our DFT code, r²SCAN+rVV10 single point with Bader charges (12 atoms, 120 k-points): 18 s on 16 vCPUs (AMD EPYC)."]}}